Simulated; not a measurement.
{"material": "amorphous Sb₃₈Ge₂₇S₃₅", "nominal_atomic_percent": {"Ge": 27.0, "S": 35.0, "Sb": 38.0}, "how_its_cells_were_made": "A learned potential (a NEP) cooled 6 melts of about 100 atoms (starting temperature 1200 K) at 0.7 K/ps, under 0.3 GPa, and another, PET-MAD, annealed them. VASP, in r²SCAN+rVV10 without spin, then relaxed each glass's atoms and volume at 0 K. The melts were cooled under a load, which was chosen to bring six trial glasses near their measured densities. So fast a quench leaves more disorder than a real glass has, and the composition may really crystallise or unmix.", "cell": "Number 6 of 6. One cell's values scatter about the glass's.", "atoms_in_the_cell": {"Ge": 27, "S": 35, "Sb": 38}, "structure": {"method": "A learned potential's quench, last relaxed in r²SCAN+rVV10 by our DFT code.", "cubic_cell_side_angstrom": 14.005, "positions_angstrom": {"Ge": [[7.63, 2.81, 4.81], [12.11, 0.19, 13.88], [8.3, 0.38, 7.01], [5.64, 5.16, 2.25], [0.14, 3.12, 10.86], [7.15, 11.85, 2.92], [10.01, 3.14, 8.98], [12.15, 1.96, 11.95], [1.43, 3.03, 5.95], [0.5, 10.49, 7.45], [5.57, 12.27, 5.51], [8.36, 8.64, 1.43], [12.65, 8.3, 4.48], [13.12, 5.21, 4.54], [13.95, 11.23, 5.16], [3.36, 11.11, 5.59], [12.57, 10.71, 9.71], [0.27, 0.52, 2.79], [4.75, 0.82, 11.91], [9.06, 11.55, 0.07], [6.65, 3.59, 13.59], [4.87, 3.35, 7.37], [2.65, 1.4, 8.93], [12.02, 7.1, 13.95], [1.78, 8.21, 12.88], [10.04, 2.63, 13.12], [8.14, 5.4, 2.3]], "S": [[7.45, 11.09, 5.02], [10.72, 12.64, 12.9], [0.08, 2.33, 1.27], [10.5, 11.27, 8.98], [4.98, 5.14, 5.98], [12.26, 1.33, 4.02], [4.38, 6.93, 2.79], [13.41, 8.92, 8.6], [10.52, 1.53, 1.12], [3.54, 9.76, 3.84], [2.75, 10.1, 7.51], [0.36, 1.56, 9.09], [12.06, 6.71, 3.08], [8.81, 12.89, 1.97], [0.17, 9.64, 3.59], [10.2, 9.81, 1.15], [1.62, 6.25, 11.78], [6.06, 13.64, 7.16], [3.9, 8.67, 13.3], [8.61, 0.77, 4.79], [6.48, 9.99, 1.76], [13.59, 6.99, 6.03], [8.55, 7.42, 3.28], [1.76, 12.57, 4.95], [12.17, 7.77, 11.71], [12.68, 4.82, 13.58], [13.19, 12.96, 1.38], [5.39, 13.14, 3.42], [7.56, 7.52, 13.74], [9.21, 4.06, 3.76], [1.11, 10.04, 11.82], [11.01, 9.47, 5.45], [13.96, 12.23, 8.79], [4.94, 4.98, 0.1], [0.58, 7.71, 0.71]], "Sb": [[6.82, 12.44, 10.05], [1.55, 4.87, 7.89], [3.42, 1.33, 6.32], [7.61, 3.1, 7.53], [2.94, 12.51, 0.59], [1.07, 5.25, 13.99], [6.43, 1.61, 1.46], [6.57, 2.61, 11.09], [4.16, 9.9, 11.15], [13.24, 1.55, 6.49], [11.65, 3.91, 6.94], [12.05, 3.18, 2.31], [6.77, 6.43, 10.51], [2.63, 2.16, 12.9], [1.75, 4.52, 3.76], [7.49, 6.26, 7.72], [1.42, 13.58, 12.35], [10.58, 0.79, 10.08], [5.68, 8.58, 4.08], [8.47, 0.65, 12.03], [5.13, 2.99, 3.69], [8.92, 5.22, 13.74], [10.08, 7.25, 8.51], [11.35, 11.81, 4.69], [12.79, 5.01, 9.4], [3.44, 13.2, 10.27], [3.6, 3.88, 9.66], [5.62, 8.51, 7.39], [12.66, 10.08, 12.34], [5.61, 13.02, 13.73], [7.69, 10.28, 8.3], [8.56, 8.72, 10.5], [3.41, 1.25, 1.51], [2.75, 6.35, 5.72], [6.72, 10.76, 12.27], [10.05, 5.2, 10.56], [10.86, 13.1, 7.32], [4.21, 7.45, 9.64]]}}, "density": {"method": "The volume that VASP's r²SCAN+rVV10 gave after the learned potential's quench.", "known_error": "It was about 4% under the measured density in 32 chalcogenide glasses and films.", "g_per_cm3": 4.66}, "thermal_conductivity": {"method": "Calculated by the harmonic theory of Allen and Feldman, in r²SCAN+rVV10 without spin, by our plane-wave PAW DFT code. That relaxed the cell's atoms again at its volume, to 0.003 eV/Å, and found its force constants by perturbation theory, at 300 eV and Γ. They were interpolated to 4×4×4 wavevectors. The long-ranged forces of the Born charges are left out in this cell, where the filled and empty levels at that k-point, which may be a defect's, lie within 0.5 eV, and the levels there are smeared by 0.05 eV. A mode's diffusivity sums its couplings to the others by the heat flux, and we gave that sum's delta function a Gaussian's standard deviation of 0.46 meV, which is four spacings of the lower half of the modes. The modes have Bose–Einstein statistics, and the structure is frozen at every temperature. Anharmonicity, the long free paths of sound waves, any electrons' heat and a film's interfaces are left out.", "known_error": "It usually reads low, and it failed its check on changes. For about 35 chalcogenide glasses and films at room temperature, it gave a median of about 0.75 of the measured value, and 0.6 to 1.15 for eight in ten. Most bulk selenides read about 0.7, as did Ge₂Sb₂Te₅, the best-measured film, while one laboratory's films and two Te-rich glasses mostly read high. It followed the changes among bulk Ge–Ga–Se glasses, but among like tellurides it did worse than assuming none. Other temperatures are unchecked, and many such glasses soften or crystallise below 600 K.", "at_300_k_w_per_m_k": 0.158, "along_x_y_and_z_at_300_k_w_per_m_k": [0.153, 0.171, 0.149], "by_temperature_w_per_m_k": {"100 K": 0.141, "150 K": 0.15, "200 K": 0.154, "250 K": 0.157, "300 K": 0.158, "400 K": 0.159, "500 K": 0.16, "600 K": 0.16}}, "run_times": ["r²SCAN+rVV10 relaxation, perturbation theory and Allen–Feldman sums in our DFT code (100 atoms): 676 s on 16 vCPUs (AMD EPYC)."]}